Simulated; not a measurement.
{"formula": "Ti3Ta2Mo", "space_group": "P-1", "property": "orbital make-up of the electronic states", "method": {"name": "r²SCAN, with Löwdin's projections of the states", "program": "our DFT code", "known_error": "In our tests on 61 crystals, our DFT code and VASP agreed within 0.05 eV on a centre and 1 point on a share nine times in ten, but another choice of orbitals often changes a share by 10 to 60% of itself, and typically moves a centre by 0.1 eV, or by 0.3 for an early metal's d and 0.7 for a metal's p."}, "notes": ["Our DFT code projects the states on free atoms' orbitals, made orthogonal by Löwdin's method, and our own script averages over energy, so counts and shares are approximate.", "A shell's centre is the mean energy of the middle 80% of its filled states, over all its element's atoms, and its marks are the means around their 10% and 90% points. Its count includes its share of the bonds, so a formally empty shell has one too.", "Energies are from the Fermi level, and states are counted down to −17 eV. A shell may have gaps between its marks, so its centre is a mean and needn't be a level. Weight in a distant band can pull a mark far out, and the centre too.", "Densities of states are of both spins, and are converged to about 5%, except beside narrow peaks and in dips. Those at the Fermi level are averaged over about 0.1 eV, so beside a steep edge they take in its tail.", "The rest of the states lies in shells that aren't named, such as most elements' outer s, or in no orbital, as between the atoms. Most metals' empty p shells aren't projected on, so their neighbours' counts and shares take in part of that weight.", "These states are calculated without spin–orbit coupling, which would split Ta 5d."], "values": {"filled_shells": {"Ti 3d": {"electrons_per_atom": 2.9, "centre_eV": -1.31, "lower_mark_eV": -3.1, "upper_mark_eV": -0.2}, "Ta 5d": {"electrons_per_atom": 4.1, "centre_eV": -1.71, "lower_mark_eV": -3.4, "upper_mark_eV": -0.3}, "Mo 4d": {"electrons_per_atom": 5.5, "centre_eV": -1.88, "lower_mark_eV": -3.3, "upper_mark_eV": -0.6}}, "states_at_the_fermi_level_per_eV_per_atom": 1.28, "mean_states_per_eV_per_atom_in_ranges_from_the_fermi_level": {"−1.5 to 0 eV": 1.42, "−0.3 to 0 eV": 1.38, "0 to 0.3 eV": 1.24, "0 to 1.5 eV": 0.84}, "shares_at_the_fermi_level_percent": {"Ti 3d": 49, "Ta 5d": 28, "Mo 4d": 7, "the rest": 15}, "states_at_the_fermi_level_per_eV_per_atom_of_its_element": {"Ti 3d": 1.25, "Ta 5d": 1.09, "Mo 4d": 0.55}}, "structure": {"cell": {"a": 5.332, "b": 5.35, "c": 7.371, "alpha": 98.9, "beta": 97.08, "gamma": 95.51}, "sites": [["Ti", "2i", 0.1013, 0.4613, 0.1962], ["Ti", "2i", 0.1552, 0.1031, 0.8808], ["Ti", "2i", 0.3772, 0.0467, 0.2695], ["Ta", "2i", 0.1321, 0.7904, 0.5347], ["Ta", "2i", 0.375, 0.3767, 0.6276], ["Mo", "2i", 0.38, 0.6906, 0.9557]], "relaxed_in": "r²SCAN", "starting_structure": "a calculated one from the Alexandria database"}, "ground_state": {"method": "r²SCAN", "program": "our DFT code", "energy_above_hull_meV_per_atom": 78, "magnetic_order": "none"}, "notes_on_the_results": {"notes": ["Within 1.5 eV of the Fermi level the density of states, per eV and atom and averaged over about 0.1 eV, is highest (1.56) at −1.15 eV. It stays above half of that from −1.73 to +0.72 eV, which reaches beyond those 1.5 eV. Within 1.5 eV of the Fermi level it is lowest (0.45) at +1.30 eV."]}, "run_times": {"this_property": ["Our DFT code, r²SCAN single point with density of states (12 atoms, 245 k-points, 1,521-point k-mesh for the density of states): 80 s on 16 vCPUs (AMD EPYC)."]}}